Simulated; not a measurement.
{"series": "A free film of rock salt (Fm-3m) MgO with (100) faces, 8 layers of cations thick, in a 2×2 cell, at its crystal's own lattice, with n × (O replaced by 2 F) on each face of the cell", "what_changes": "the number n", "about": "These values are gathered from the members' own records, and the series may have further members that aren't given here. A pair of members is compared in the methods that have both. The methods disagree on it if two put it in opposite orders, each by more than any stated margin, and it's otherwise too close to tell if one is within that margin. Signs are counted likewise. A percentage is null where the mean size is within the margin. Agreement between methods doesn't show that they're right.", "quantities": [{"quantity": "the mean surface energy of its two faces, against free HF and H2O at 0 K, in J/m²", "methods_and_checks": ["Single points, in VASP unless another code is named, on r²SCAN+rVV10 structures that the learned potential PET-MAD searched, at 0 K with static nuclei. One-shot HSE06 is HSE06's energy and levels on r²SCAN+rVV10's orbitals, without self-consistency. It hasn't been checked against measurements. A search with twice the effort, from another seed, found a lower form, by over 0.02 J/m², in 3 of 34 films with an ending or moved ions that keep their phase. The largest gain was 0.09 J/m², or 8% of their mean surface energy. The records give the forms so found, but a film with no such start may have missed as much."], "members": [{"member": "n = 1", "r²SCAN+rVV10": 0.661, "r²SCAN": 0.49, "PBEsol": 0.484, "LDA": 0.593, "one-shot HSE06": 0.443}, {"member": "n = 2", "r²SCAN+rVV10": -0.407, "r²SCAN": -0.593, "PBEsol": -0.431, "LDA": -0.421, "one-shot HSE06": -0.618}], "agreement": {"margin": 0.02, "all methods": {"on_each_member's_sign": {"agree": 2, "disagree": 0}, "on_each_pair's_order": {"agree": 1, "disagree": 0}}, "r²SCAN against r²SCAN+rVV10": {"on_each_member's_sign": {"agree": 2, "disagree": 0}, "on_each_pair's_order": {"agree": 1, "disagree": 0}, "mean_difference": -0.179, "mean_absolute_difference_as_percent_of_the_mean_size": 33.4, "mean_absolute_difference_in_changes_between_members_as_percent_of_their_mean_size": 1.4}, "PBEsol against r²SCAN+rVV10": {"on_each_member's_sign": {"agree": 2, "disagree": 0}, "on_each_pair's_order": {"agree": 1, "disagree": 0}, "mean_difference": -0.101, "mean_absolute_difference_as_percent_of_the_mean_size": 18.8, "mean_absolute_difference_in_changes_between_members_as_percent_of_their_mean_size": 14.3}, "LDA against r²SCAN+rVV10": {"on_each_member's_sign": {"agree": 2, "disagree": 0}, "on_each_pair's_order": {"agree": 1, "disagree": 0}, "mean_difference": -0.041, "mean_absolute_difference_as_percent_of_the_mean_size": 7.7, "mean_absolute_difference_in_changes_between_members_as_percent_of_their_mean_size": 5.1}, "one-shot HSE06 against r²SCAN+rVV10": {"on_each_member's_sign": {"agree": 2, "disagree": 0}, "on_each_pair's_order": {"agree": 1, "disagree": 0}, "mean_difference": -0.215, "mean_absolute_difference_as_percent_of_the_mean_size": 40.2, "mean_absolute_difference_in_changes_between_members_as_percent_of_their_mean_size": 0.7}}}, {"quantity": "the film's energy over the compound's usual crystal, against free HF and H2O at 0 K, in meV per cation", "methods_and_checks": ["Single points, in VASP unless another code is named, on r²SCAN+rVV10 structures that the learned potential PET-MAD searched, at 0 K with static nuclei. One-shot HSE06 is HSE06's energy and levels on r²SCAN+rVV10's orbitals, without self-consistency. It hasn't been checked against measurements. A search with twice the effort, from another seed, found a lower form, by over 0.02 J/m², in 3 of 34 films with an ending or moved ions that keep their phase. The largest gain was 0.09 J/m², or 8% of their mean surface energy. The records give the forms so found, but a film with no such start may have missed as much."], "members": [{"member": "n = 1", "r²SCAN+rVV10": 90.4, "r²SCAN": 67.0, "PBEsol": 66.3, "LDA": 81.1, "one-shot HSE06": 60.6}, {"member": "n = 2", "r²SCAN+rVV10": -55.7, "r²SCAN": -81.2, "PBEsol": -58.9, "LDA": -57.5, "one-shot HSE06": -84.6}], "agreement": {"margin": 3.0, "all methods": {"on_each_member's_sign": {"agree": 2, "disagree": 0}, "on_each_pair's_order": {"agree": 1, "disagree": 0}}, "r²SCAN against r²SCAN+rVV10": {"on_each_member's_sign": {"agree": 2, "disagree": 0}, "on_each_pair's_order": {"agree": 1, "disagree": 0}, "mean_difference": -24.5, "mean_absolute_difference_as_percent_of_the_mean_size": 33.5, "mean_absolute_difference_in_changes_between_members_as_percent_of_their_mean_size": 1.4}, "PBEsol against r²SCAN+rVV10": {"on_each_member's_sign": {"agree": 2, "disagree": 0}, "on_each_pair's_order": {"agree": 1, "disagree": 0}, "mean_difference": -13.7, "mean_absolute_difference_as_percent_of_the_mean_size": 18.7, "mean_absolute_difference_in_changes_between_members_as_percent_of_their_mean_size": 14.3}, "LDA against r²SCAN+rVV10": {"on_each_member's_sign": {"agree": 2, "disagree": 0}, "on_each_pair's_order": {"agree": 1, "disagree": 0}, "mean_difference": -5.55, "mean_absolute_difference_as_percent_of_the_mean_size": 7.6, "mean_absolute_difference_in_changes_between_members_as_percent_of_their_mean_size": 5.1}, "one-shot HSE06 against r²SCAN+rVV10": {"on_each_member's_sign": {"agree": 2, "disagree": 0}, "on_each_pair's_order": {"agree": 1, "disagree": 0}, "mean_difference": -29.3, "mean_absolute_difference_as_percent_of_the_mean_size": 40.2, "mean_absolute_difference_in_changes_between_members_as_percent_of_their_mean_size": 0.6}}}, {"quantity": "the film's gap, in eV", "methods_and_checks": ["Single points, in VASP unless another code is named, on r²SCAN+rVV10 structures that the learned potential PET-MAD searched, at 0 K with static nuclei. One-shot HSE06 is HSE06's energy and levels on r²SCAN+rVV10's orbitals, without self-consistency. The crystals' ionisation energies in HSE06, one-shot or self-consistent, against 9 from photoemission on oxides and GaN: 7% off on average (our mark is 10%), and 3 are too large in size; the changes between them are 71% off (mark 50%), and 24 of 27 go the right way. This missed our marks. A search with twice the effort, from another seed, found a lower form, by over 0.02 J/m², in 3 of 34 films with an ending or moved ions that keep their phase. The largest gain was 0.09 J/m², or 8% of their mean surface energy. The records give the forms so found, but a film with no such start may have missed as much. One-shot gaps are wider than self-consistent ones by 10% in TiO2, 32% in CeO2, and within 5% of them in our other compounds that had both."], "members": [{"member": "n = 1", "r²SCAN+rVV10": 4.78, "one-shot HSE06": 5.69}, {"member": "n = 2", "r²SCAN+rVV10": 4.17, "one-shot HSE06": 5.12}], "agreement": {"margin": 0.05, "one-shot HSE06 against r²SCAN+rVV10": {"on_each_member's_sign": {"agree": 2, "disagree": 0}, "on_each_pair's_order": {"agree": 1, "disagree": 0}, "mean_difference": 0.93, "mean_absolute_difference_as_percent_of_the_mean_size": 20.8, "mean_absolute_difference_in_changes_between_members_as_percent_of_their_mean_size": 6.6}}}, {"quantity": "the crystal's ionisation energy through the film's faces, as their mean, in eV", "methods_and_checks": ["Single points, in VASP unless another code is named, on r²SCAN+rVV10 structures that the learned potential PET-MAD searched, at 0 K with static nuclei. One-shot HSE06 is HSE06's energy and levels on r²SCAN+rVV10's orbitals, without self-consistency. The crystals' ionisation energies in HSE06, one-shot or self-consistent, against 9 from photoemission on oxides and GaN: 7% off on average (our mark is 10%), and 3 are too large in size; the changes between them are 71% off (mark 50%), and 24 of 27 go the right way. This missed our marks. A search with twice the effort, from another seed, found a lower form, by over 0.02 J/m², in 3 of 34 films with an ending or moved ions that keep their phase. The largest gain was 0.09 J/m², or 8% of their mean surface energy. The records give the forms so found, but a film with no such start may have missed as much. One-shot gaps are wider than self-consistent ones by 10% in TiO2, 32% in CeO2, and within 5% of them in our other compounds that had both."], "members": [{"member": "n = 1", "r²SCAN+rVV10": 7.03, "one-shot HSE06": 7.81}, {"member": "n = 2", "r²SCAN+rVV10": 6.5, "one-shot HSE06": 7.28}], "agreement": {"margin": 0.05, "one-shot HSE06 against r²SCAN+rVV10": {"on_each_member's_sign": {"agree": 2, "disagree": 0}, "on_each_pair's_order": {"agree": 1, "disagree": 0}, "mean_difference": 0.78, "mean_absolute_difference_as_percent_of_the_mean_size": 11.5, "mean_absolute_difference_in_changes_between_members_as_percent_of_their_mean_size": 0.0}}}, {"quantity": "the energy of the change from the bare film, against free HF and H2O at 0 K, in eV for each (O replaced by 2 F)", "methods_and_checks": ["Single points, in VASP unless another code is named, on r²SCAN+rVV10 structures that the learned potential PET-MAD searched, at 0 K with static nuclei. One-shot HSE06 is HSE06's energy and levels on r²SCAN+rVV10's orbitals, without self-consistency. It hasn't been checked against measurements. A search with twice the effort, from another seed, found a lower form, by over 0.02 J/m², in 3 of 34 films with an ending or moved ions that keep their phase. The largest gain was 0.09 J/m², or 8% of their mean surface energy. The records give the forms so found, but a film with no such start may have missed as much."], "members": [{"member": "n = 1", "r²SCAN+rVV10": -1.363, "r²SCAN": -1.328, "PBEsol": -1.129, "LDA": -1.315, "one-shot HSE06": -1.176}, {"member": "n = 2", "r²SCAN+rVV10": -1.85, "r²SCAN": -1.85, "PBEsol": -1.566, "LDA": -1.766, "one-shot HSE06": -1.749}], "agreement": {"margin": 0.03, "all methods": {"on_each_member's_sign": {"agree": 2, "disagree": 0}, "on_each_pair's_order": {"agree": 1, "disagree": 0}}, "r²SCAN against r²SCAN+rVV10": {"on_each_member's_sign": {"agree": 2, "disagree": 0}, "on_each_pair's_order": {"agree": 1, "disagree": 0}, "mean_difference": 0.0175, "mean_absolute_difference_as_percent_of_the_mean_size": 1.1, "mean_absolute_difference_in_changes_between_members_as_percent_of_their_mean_size": 7.2}, "PBEsol against r²SCAN+rVV10": {"on_each_member's_sign": {"agree": 2, "disagree": 0}, "on_each_pair's_order": {"agree": 1, "disagree": 0}, "mean_difference": 0.259, "mean_absolute_difference_as_percent_of_the_mean_size": 16.1, "mean_absolute_difference_in_changes_between_members_as_percent_of_their_mean_size": 10.3}, "LDA against r²SCAN+rVV10": {"on_each_member's_sign": {"agree": 2, "disagree": 0}, "on_each_pair's_order": {"agree": 1, "disagree": 0}, "mean_difference": 0.066, "mean_absolute_difference_as_percent_of_the_mean_size": 4.1, "mean_absolute_difference_in_changes_between_members_as_percent_of_their_mean_size": 7.4}, "one-shot HSE06 against r²SCAN+rVV10": {"on_each_member's_sign": {"agree": 2, "disagree": 0}, "on_each_pair's_order": {"agree": 1, "disagree": 0}, "mean_difference": 0.144, "mean_absolute_difference_as_percent_of_the_mean_size": 9.0, "mean_absolute_difference_in_changes_between_members_as_percent_of_their_mean_size": 17.7}}}, {"quantity": "the mean surface stress, in N/m", "methods_and_checks": ["Single points, in VASP unless another code is named, on r²SCAN+rVV10 structures that the learned potential PET-MAD searched, at 0 K with static nuclei. One-shot HSE06 is HSE06's energy and levels on r²SCAN+rVV10's orbitals, without self-consistency. It hasn't been checked against measurements. A search with twice the effort, from another seed, found a lower form, by over 0.02 J/m², in 3 of 34 films with an ending or moved ions that keep their phase. The largest gain was 0.09 J/m², or 8% of their mean surface energy. The records give the forms so found, but a film with no such start may have missed as much."], "members": [{"member": "n = 1", "r²SCAN+rVV10": 3.03}, {"member": "n = 2", "r²SCAN+rVV10": -1.06}]}]}